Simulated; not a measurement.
{"formula": "CsTlCrCl6", "space_group": "P312", "property": "relaxed structure and formation energy", "method": {"name": "r²SCAN+U+rVV10 (U = 1 eV on Cr)", "program": "our DFT code", "known_error": "On oxides and halides with a U in our tests, it missed measured formation enthalpies by 0.03 eV per atom and volumes by 2% on average. Its competing phases and elements may have used any of our builds. Put on one zero, their energies agreed within 0.13 meV per atom in nine of ten, but about one magnetic run in fifty ended in another state."}, "notes": ["A learned potential took the relaxation's first steps, and DFT finished it. No distortion of lower symmetry was looked for, except any that an order of spins or orbitals brings, so the crystal may be unstable against one.", "The values with spin–orbit coupling rest on a further run, with no atom moved and the spins started along c. All the others leave it out. In our tests on six compounds, our DFT code and VASP differed by 0.01 eV per atom on average in the coupling's effect on the formation energy.", "The hull is built from a list of measured and predicted phases of these elements, in the same method. Most of those were relaxed by a learned potential and then loosely by DFT, which in a few left the potential's cell as it was.", "The energies of the metals with a U, and of O₂, F₂ and Cl₂, each have a shift that is fitted to measured formation enthalpies.", "The formation energy is relative to bcc Cs, hcp Tl, Cr's fitted energy and Cl₂'s fitted energy.", "Our list of phases has no other structure of this formula, so none was compared.", "In our tests on five chlorides and bromides, the gap in r²SCAN with a U was up to 1.5 eV too narrow.", "r²SCAN+U+rVV10 can choose the wrong magnetic order, or give one to a crystal that really has none."], "caution": "Some of these results are doubtful; see the notes after them.", "structure": {"cell": {"a": 6.824, "c": 7.416}, "sites": [["Cs", "1a", 0, 0, 0], ["Tl", "1d", "1/3", "2/3", 0.5], ["Cr", "1f", "2/3", "1/3", 0.5], ["Cl", "6l", 0.3905, 0.0516, 0.6867]], "relaxed_in": "r²SCAN+U+rVV10 (U = 1 eV on Cr)", "before_relaxation": {"source": "a calculated one from the Alexandria database", "space_group": "P312", "cell": {"a": 7.045, "c": 7.408}, "sites": [["Cs", "1a", 0, 0, 0], ["Tl", "1d", "1/3", "2/3", 0.5], ["Cr", "1f", "2/3", "1/3", 0.5], ["Cl", "6l", 0.3988, 0.0608, 0.6843]]}}, "values": {"formation_energy_eV_per_atom": -1.409, "energy_above_hull_meV_per_atom": 117, "band_gap_eV": 0.5, "gap_is_direct": false, "least_direct_gap_eV": 1.96, "density_g_per_cm3": 3.34, "volume_Å3_per_atom": 33.23, "magnetic_order": "ferromagnetic", "kind_of_order_is_decided_in_this_method": false, "net_moment_μB_per_formula_unit": 2.0, "formation_energy_with_spin_orbit_eV_per_atom": -1.393, "band_gap_with_spin_orbit_eV": 0.49, "dimensions_of_bonding": 3, "is_polar": false, "nearest_neighbours_Å": {"Cr–Cl": 2.35, "Tl–Cl": 2.82, "Cs–Cl": 3.42}, "neighbours": {"Cs": "6 Cl at 3.42 Å [CsCl₆ octahedron, angles 79 to 108°]", "Tl": "6 Cl at 2.82 Å [TlCl₆ octahedron, angles 72 to 98°]", "Cr": "6 Cl at 2.35 Å [CrCl₆ octahedron]", "Cl": "1 Cr at 2.35 Å, 1 Tl at 2.82 Å (Cr–Cl–Tl 99°) and 1 Cs at 3.42 Å"}, "shortest_distances_of_other_pairs_Å": {"Tl–Cr": 3.94}, "lowest_mixture_of_other_formulas": [{"formula": "Cs3Tl2Cl9", "space_group": "R-3c", "share_of_atoms": 0.389, "formation_energy_eV_per_atom": -1.575, "structure_is_from": "the Materials Project"}, {"formula": "Tl3Cr2Cl9", "space_group": "P6_3/mmc", "share_of_atoms": 0.259, "formation_energy_eV_per_atom": -1.353, "structure_is_from": "Alexandria"}, {"formula": "CrCl3", "space_group": "R-3", "share_of_atoms": 0.222, "formation_energy_eV_per_atom": -1.428, "structure_is_from": "the Materials Project"}, {"formula": "Cs3Cr2Cl9", "space_group": "P6_3/mmc", "share_of_atoms": 0.13, "formation_energy_eV_per_atom": -1.889, "structure_is_from": "the Materials Project"}], "energy_above_that_mixture_meV_per_atom": 117}, "notes_on_the_results": {"notes": ["Another state ties with parallel spins, which are shown by convention.", "Through its 6 Cl, Tl shares edges with 3 Cr. Through its 6 Cl, Cr shares edges with 3 Tl. That count leaves out Cs.", "The magnetic order is undecided, since the lowest states are too close to rank with confidence.", "The gap depends on the order: in r²SCAN+U+rVV10 and on the same k-points, another state, with opposed spins and no net moment, has a gap that is 0.09 eV wider.", "Occupations of the d shells' natural orbitals, out of 1 for each spin, with U = 1 eV on Cr: Cr, majority 0.98 × 2, 0.97, 0.37 × 2 and minority 0.25 × 2, 0.09 × 3.", "The electrons with a U may settle in several states, and this is the lowest that a search found in this cell.", "The band gap runs from the top of the valence bands at a point near k = (0.35, 0.31, 0.39) in the minority spin to the bottom of the conduction bands at Γ in the other. The least direct gap within one spin lies at a point near k = (0, 0, 0.04). Here k is in the reciprocal axes of the conventional cell."]}, "run_times": {"relaxation_and_ground_state": ["The learned potential PET-OMat, first guess at the structure, which DFT may not use (9 atoms): 9 s on 4 vCPUs (AMD EPYC).", "Our DFT code, r²SCAN+U+rVV10 single point, 15 runs (9 atoms): from 21 s (48 k-points, spin-polarised) to 68 s (150 k-points, spin-polarised) on 4 vCPUs (Intel Xeon), summing to 8.9 min.", "Our DFT code, r²SCAN+U+rVV10 single point, 7 runs (spin-polarised): from 13 s (9 atoms, 192 k-points) to 30 s (36 atoms, 16 k-points, light settings) on 16 vCPUs (Intel Xeon), summing to 2.3 min.", "Our DFT code, r²SCAN+U+rVV10 search for the lowest filling of the orbitals, 2 runs (9 atoms, 12 k-points, spin-polarised, light settings): 17 to 33 s each on 4 vCPUs (Intel Xeon).", "Our DFT code, r²SCAN+U+rVV10 relaxation (9 atoms, 81 k-points, spin-polarised, 6 steps): 19 s on 16 vCPUs (Intel Xeon).", "Our DFT code, r²SCAN+U+rVV10 single point with band energies, 4 runs (9 atoms, spin-polarised): from 10 s (4×4×4 k-mesh, bands at 17 k-points) to 30 s (150 k-points, bands at 68 k-points) on 16 vCPUs (Intel Xeon), summing to 82 s.", "Our DFT code, r²SCAN+U+rVV10+SOC single point with band energies (9 atoms, 4×4×4 k-mesh, bands at 17 k-points): 28 s on 16 vCPUs (Intel Xeon).", "Together these used 1.9 vCPU-hours."]}}